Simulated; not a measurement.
{"formula": "LaWO4F", "space_group": "C2/m", "property": "electric field gradients and quadrupole couplings", "method": {"name": "r²SCAN", "program": "dft", "known_error": "In our tests on 74 crystals, 83 quadrupole couplings of various elements lay typically 10% from the measured ones, and within 25% four times in five, though small ones can be far off."}, "notes": ["The gradients are for atoms at rest. Vzz is the tensor's principal value of largest size. A coupling is the size of eQVzz/h, for the isotope's tabulated quadrupole moment Q (Stone, IAEA, INDC(NDS)-0833, 2021). A site's number counts its element's sites in the structure's order.", "Spin–orbit coupling is left out, which can move the gradients at and beside W. In our tests it moved some heavy elements' by next to nothing, and Bi's in Bi₂Se₃ by over half.", "We haven't compared a gradient at W with measurement, so the known error doesn't cover it.", "The remaining notes are on the crystal's structure and ground state.", "In a wide-gap oxide of Ti, V, Nb, Ta, Mo or W, the gap in r²SCAN is typically 0 to 15% below the measured edge of absorption, by our tests."], "caution": "Some of these results are doubtful; see the notes after them.", "structure": {"cell": {"a": 9.997, "b": 7.692, "c": 7.184, "beta": 107.94}, "sites": [["La", "4i", 0.2053, 0, 0.1123], ["W", "4i", 0.3501, 0, 0.7256], ["O", "4i", 0.2679, 0, 0.4708], ["O", "4i", 0.4655, 0, 0.2207], ["O", "8j", 0.2041, 0.3187, 0.1585], ["F", "4i", 0.0137, 0, 0.8259]], "relaxed_in": "r²SCAN", "starting_structure": "a calculated one from the Alexandria database"}, "values": {"sites": {"La": {"Vzz_1e21_V_per_m2": -9.89, "asymmetry": 0.03, "Vzz_axis": "at 21° to its shortest bond (to F)", "isotope": "139La", "quadrupole_coupling_size_MHz": 49.3, "highest_NQR_line_MHz": 10.6}, "W": {"Vzz_1e21_V_per_m2": 16.3, "asymmetry": 0.4}, "O1": {"Vzz_1e21_V_per_m2": -1.92, "asymmetry": 0.6, "isotope": "17O", "quadrupole_coupling_size_MHz": 1.19, "highest_NQR_line_MHz": 0.336}, "O2": {"Vzz_1e21_V_per_m2": -1.79, "asymmetry": 0.81, "isotope": "17O", "quadrupole_coupling_size_MHz": 1.11, "highest_NQR_line_MHz": 0.302}, "O3": {"Vzz_1e21_V_per_m2": -2.6, "asymmetry": 0.77, "isotope": "17O", "quadrupole_coupling_size_MHz": 1.61, "highest_NQR_line_MHz": 0.442}, "F": {"Vzz_1e21_V_per_m2": 1.83, "asymmetry": 0.94}}}, "ground_state": {"method": "r²SCAN", "program": "dft", "energy_above_hull_meV_per_atom": 39, "magnetic_order": "none"}, "notes_on_the_results": {"notes": ["Where the asymmetry is near 1, Vzz's sign and axis say little."]}, "run_times": {"this_property": ["r²SCAN single point with electric field gradients (14 atoms, 144 k-points): 21 s on 4 vCPUs (AMD EPYC)."]}}